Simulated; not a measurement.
{"formula": "Sr2Cu(OH)6", "space_group": "P2_1/c", "property": "phonon spectrum", "method": {"name": "harmonic phonons by finite displacements in r²SCAN", "program": "The DFT code for the forces and phonopy 4.13 for the interpolation, with our own scripts for the force constants and sums", "known_error": "In our tests of r²SCAN on magnetic insulators, mostly with a U, the highest optical frequency at Γ, without any longitudinal shift, was typically 1% from the measured one and at worst 35% (17 crystals), and the entropy, which lacks the spins' part, up to 22% too low (4)."}, "notes": ["The force constants are from frozen waves at 8 distinct wavevectors, on a superlattice that is at least 11 Å across.", "The LO–TO splitting is from Born charges and ε∞ found by perturbation theory with PBEsol+U, on the crystal as relaxed in PBEsol+U, with a U of 7 eV on Cu, so the longitudinal modes and the highest frequency are less sure than the rest.", "The optical frequencies at Γ are without the shift of the longitudinal modes.", "The sums over the modes are given whether or not the crystal survives to each temperature, and leave out anharmonicity, thermal expansion and the spins' part.", "An instability between the calculated wavevectors could be missed, as could a weak one to a uniform strain.", "The Debye temperature is that of a Debye spectrum with the same mean frequency, and can lie far from the usual one, which rests on the sound waves.", "The dispersion's lines are in the reciprocal axes of the conventional cell, and run from Γ up to the wave that doubles the primitive cell. A point with * is interpolated, which is least sure for the lowest branches, and can make a real mode imaginary. At ζ = 0 the longitudinal modes have their shift for that direction.", "Wavevectors q are in the reciprocal axes of the conventional cell.", "The remaining notes are on the crystal's structure and ground state.", "r²SCAN can choose the wrong magnetic order, or give one to a crystal that really has none."], "caution": "The crystal's structure or ground state is in some doubt; see the notes after the results.", "structure": {"cell": {"a": 5.749, "b": 6.198, "c": 9.673, "beta": 124.34}, "sites": [["Sr", "4e", 0.2888, 0.076, 0.7486], ["Cu", "2a", 0, 0, 0], ["O", "4e", 0.1268, 0.0327, 0.2347], ["O", "4e", 0.1985, 0.7245, 0.0463], ["O", "4e", 0.4434, 0.2374, 0.0648], ["H", "4e", 0.2707, 0.5777, 0.7998], ["H", "4e", 0.2864, 0.7258, -0.0156], ["H", "4e", 0.3174, 0.1651, 0.4748]], "relaxed_in": "r²SCAN", "starting_structure": "a measured one from the Crystallography Open Database"}, "values": {"has_imaginary_modes": false, "highest_frequency_cm-1": 3703, "optical_frequencies_at_gamma_cm-1": [93, 97, 98, 101, 103, 114, 118, 123, 127, 131, 137, 139, 144, 156, 169, 172, 173, 174, 176, 186, 198, 202, 207, 224, 229, 246, 253, 258, 261, 274, 275, 277, 293, 293, 302, 315, 319, 325, 327, 335, 339, 342, 342, 370, 392, 448, 454, 464, 468, 473, 475, 590, 609, 611, 614, 749, 762, 775, 775, 870, 886, 888, 890, 909, 934, 935, 948, 992, 1001, 1029, 1030, 1086, 1102, 1103, 1121, 3371, 3376, 3378, 3385, 3478, 3479, 3481, 3482, 3686, 3687, 3688, 3689], "highest_longitudinal_frequency_at_gamma_cm-1": 3703, "frequencies_at_zone_boundary_cm-1": {"q = (0, 0, 1/2)": [58, 58, 65, 65, 94, 94, 108, 108, 111, 111, 121, 121, 131, 131, 146, 146, 166, 166, 170, 170, 179, 179, 197, 197, 208, 208, 224, 224, 257, 257, 258, 258, 280, 280, 298, 298, 305, 305, 318, 318, 326, 326, 339, 339, 340, 340, 378, 378, 462, 462, 469, 469, 479, 479, 601, 601, 614, 614, 760, 760, 775, 775, 877, 877, 893, 893, 923, 923, 945, 945, 999, 999, 1029, 1029, 1093, 1093, 1116, 1116, 3372, 3372, 3394, 3394, 3479, 3479, 3480, 3480, 3686, 3686, 3694, 3694], "q = (1/2, 0, 1/2)": [68, 68, 76, 76, 99, 99, 109, 109, 111, 111, 128, 128, 131, 131, 137, 137, 158, 158, 176, 176, 196, 196, 204, 204, 210, 210, 219, 219, 244, 244, 272, 272, 278, 278, 286, 286, 298, 298, 321, 321, 334, 334, 341, 341, 346, 346, 377, 377, 453, 453, 466, 466, 475, 475, 595, 595, 631, 631, 757, 757, 766, 766, 875, 875, 888, 888, 930, 930, 952, 952, 993, 993, 1036, 1036, 1098, 1098, 1114, 1114, 3375, 3375, 3377, 3377, 3481, 3481, 3505, 3505, 3687, 3687, 3688, 3688], "q = (1/2, 0, 0)": [70, 77, 87, 89, 92, 93, 103, 108, 113, 113, 121, 122, 131, 134, 134, 146, 159, 167, 170, 186, 192, 195, 200, 201, 203, 208, 217, 224, 226, 256, 259, 260, 273, 275, 290, 302, 302, 320, 320, 327, 328, 329, 334, 343, 346, 352, 359, 391, 442, 450, 468, 473, 475, 478, 589, 614, 616, 626, 752, 764, 766, 767, 872, 882, 884, 886, 932, 932, 935, 970, 987, 1000, 1029, 1042, 1078, 1105, 1107, 1125, 3370, 3374, 3379, 3386, 3481, 3482, 3501, 3503, 3686, 3688, 3688, 3691], "q = (0, 1/2, 0)": [71, 71, 82, 82, 102, 102, 110, 110, 113, 113, 125, 125, 129, 129, 144, 144, 148, 148, 168, 168, 172, 172, 193, 193, 207, 207, 225, 225, 245, 245, 267, 267, 279, 279, 293, 293, 297, 297, 319, 319, 329, 329, 336, 336, 361, 361, 369, 369, 450, 450, 477, 477, 483, 483, 600, 600, 617, 617, 754, 754, 772, 772, 877, 877, 900, 900, 921, 921, 948, 948, 989, 989, 1033, 1033, 1093, 1093, 1116, 1116, 3374, 3374, 3389, 3389, 3477, 3477, 3483, 3483, 3686, 3686, 3691, 3691], "q = (0, 1/2, 1/2)": [75, 75, 85, 85, 85, 85, 101, 101, 115, 115, 130, 130, 140, 140, 144, 144, 150, 150, 163, 163, 177, 177, 189, 189, 200, 200, 220, 220, 258, 258, 267, 267, 285, 285, 290, 290, 301, 301, 307, 307, 338, 338, 340, 340, 344, 344, 376, 376, 443, 443, 478, 478, 488, 488, 608, 608, 611, 611, 754, 754, 772, 772, 880, 880, 899, 899, 925, 925, 940, 940, 989, 989, 1033, 1033, 1095, 1095, 1116, 1116, 3371, 3371, 3393, 3393, 3478, 3478, 3482, 3482, 3685, 3685, 3692, 3692], "q = (1/2, 1/2, 1/2)": [80, 80, 92, 92, 98, 98, 100, 100, 108, 108, 125, 125, 137, 137, 150, 150, 153, 153, 174, 174, 183, 183, 193, 193, 216, 216, 226, 226, 247, 247, 262, 262, 274, 274, 291, 291, 302, 302, 310, 310, 324, 324, 348, 348, 348, 348, 380, 380, 447, 447, 466, 466, 479, 479, 610, 610, 613, 613, 755, 755, 764, 764, 880, 880, 894, 894, 922, 922, 945, 945, 998, 998, 1034, 1034, 1098, 1098, 1115, 1115, 3375, 3375, 3379, 3379, 3488, 3488, 3490, 3490, 3687, 3687, 3688, 3688], "q = (1/2, 1/2, 0)": [81, 81, 91, 91, 96, 96, 102, 102, 117, 117, 122, 122, 134, 134, 147, 147, 160, 160, 168, 168, 182, 182, 197, 197, 210, 210, 227, 227, 242, 242, 266, 266, 270, 270, 294, 294, 307, 307, 315, 315, 330, 330, 342, 342, 350, 350, 368, 368, 451, 451, 466, 466, 479, 479, 600, 600, 622, 622, 755, 755, 765, 765, 880, 880, 896, 896, 920, 920, 945, 945, 997, 997, 1035, 1035, 1091, 1091, 1119, 1119, 3371, 3371, 3385, 3385, 3489, 3489, 3489, 3489, 3686, 3686, 3690, 3690]}, "dispersion_cm-1": {"(ζ, 0, 0)": {"ζ = 0": [0, 0, 0, 95, 97, 98, 101, 103, 114, 118, 127, 129, 131, 137, 144, 153, 156, 170, 172, 174, 176, 186, 198, 202, 207, 224, 229, 233, 253, 253, 258, 261, 274, 277, 293, 293, 302, 305, 319, 322, 326, 327, 335, 339, 342, 342, 380, 392, 448, 454, 468, 472, 473, 475, 590, 611, 614, 640, 749, 761, 775, 775, 870, 886, 888, 894, 909, 934, 935, 963, 996, 1001, 1029, 1030, 1087, 1102, 1103, 1121, 3371, 3378, 3385, 3388, 3478, 3481, 3482, 3513, 3686, 3688, 3689, 3692], "ζ = 1/4*": [47, 52, 73, 80, 91, 98, 106, 110, 113, 115, 121, 127, 128, 137, 143, 145, 160, 166, 167, 185, 187, 192, 197, 199, 201, 218, 219, 230, 238, 243, 262, 267, 279, 280, 294, 300, 303, 307, 318, 321, 326, 331, 336, 338, 342, 349, 369, 391, 446, 452, 467, 472, 476, 476, 595, 601, 619, 635, 749, 763, 770, 772, 871, 884, 888, 889, 917, 934, 935, 967, 995, 997, 1029, 1036, 1083, 1104, 1104, 1123, 3373, 3374, 3382, 3386, 3479, 3481, 3491, 3507, 3686, 3687, 3690, 3691], "ζ = 1/2": [70, 77, 87, 89, 92, 93, 103, 108, 113, 113, 121, 122, 131, 134, 134, 146, 159, 167, 170, 186, 192, 195, 200, 201, 203, 208, 217, 224, 226, 256, 259, 260, 273, 275, 290, 302, 302, 320, 320, 327, 328, 329, 334, 343, 346, 352, 359, 391, 442, 450, 468, 473, 475, 478, 589, 614, 616, 626, 752, 764, 766, 767, 872, 882, 884, 886, 932, 932, 935, 970, 987, 1000, 1029, 1042, 1078, 1105, 1107, 1125, 3370, 3374, 3379, 3386, 3481, 3482, 3501, 3503, 3686, 3688, 3688, 3691]}, "(0, ζ, 0)": {"ζ = 0": [0, 0, 0, 93, 97, 98, 101, 104, 114, 118, 123, 127, 131, 137, 139, 144, 157, 169, 173, 174, 176, 186, 186, 198, 202, 224, 229, 231, 246, 253, 258, 261, 275, 277, 293, 293, 294, 312, 315, 319, 325, 327, 339, 339, 342, 360, 370, 392, 450, 454, 464, 468, 475, 502, 590, 609, 614, 617, 749, 762, 775, 775, 870, 886, 890, 901, 909, 934, 940, 948, 992, 1004, 1029, 1030, 1086, 1102, 1103, 1121, 3371, 3376, 3385, 3399, 3478, 3479, 3481, 3483, 3686, 3687, 3689, 3695], "ζ = 1/4*": [39, 44, 68, 95, 97, 99, 101, 105, 114, 118, 119, 127, 130, 134, 137, 147, 151, 163, 171, 174, 175, 176, 189, 196, 205, 219, 221, 231, 244, 249, 260, 268, 274, 278, 293, 293, 299, 308, 314, 319, 324, 327, 338, 344, 348, 355, 368, 387, 450, 452, 467, 474, 476, 497, 593, 606, 615, 617, 750, 759, 773, 773, 873, 881, 896, 901, 913, 927, 947, 948, 989, 997, 1031, 1032, 1089, 1097, 1110, 1120, 3372, 3376, 3385, 3395, 3478, 3478, 3482, 3483, 3686, 3687, 3690, 3694], "ζ = 1/2": [71, 71, 82, 82, 102, 102, 110, 110, 113, 113, 125, 125, 129, 129, 144, 144, 148, 148, 168, 168, 172, 172, 193, 193, 207, 207, 225, 225, 245, 245, 267, 267, 279, 279, 293, 293, 297, 297, 319, 319, 329, 329, 336, 336, 361, 361, 369, 369, 450, 450, 477, 477, 483, 483, 600, 600, 617, 617, 754, 754, 772, 772, 877, 877, 900, 900, 921, 921, 948, 948, 989, 989, 1033, 1033, 1093, 1093, 1116, 1116, 3374, 3374, 3389, 3389, 3477, 3477, 3483, 3483, 3686, 3686, 3691, 3691]}, "(0, 0, ζ)": {"ζ = 0": [0, 0, 0, 93, 97, 98, 101, 103, 114, 118, 127, 131, 135, 137, 144, 156, 163, 172, 173, 174, 176, 176, 186, 202, 207, 213, 224, 229, 253, 255, 258, 261, 274, 277, 293, 293, 296, 302, 315, 319, 327, 332, 335, 339, 342, 342, 382, 392, 448, 461, 468, 473, 475, 489, 590, 611, 612, 614, 761, 761, 775, 775, 870, 886, 888, 901, 909, 934, 935, 953, 997, 1001, 1029, 1030, 1091, 1102, 1103, 1121, 3371, 3378, 3385, 3403, 3478, 3479, 3481, 3482, 3686, 3688, 3689, 3703], "ζ = 1/4*": [30, 35, 51, 81, 86, 103, 106, 108, 111, 115, 124, 128, 134, 134, 140, 158, 161, 169, 171, 172, 177, 178, 192, 203, 206, 209, 223, 229, 254, 256, 258, 260, 275, 284, 289, 299, 301, 302, 316, 319, 325, 331, 336, 339, 340, 343, 379, 386, 456, 461, 465, 475, 476, 484, 593, 608, 613, 614, 761, 761, 775, 775, 872, 883, 889, 899, 913, 932, 939, 950, 997, 1000, 1029, 1030, 1090, 1099, 1107, 1120, 3371, 3375, 3388, 3400, 3478, 3479, 3481, 3481, 3685, 3687, 3690, 3700], "ζ = 1/2": [58, 58, 65, 65, 94, 94, 108, 108, 111, 111, 121, 121, 131, 131, 146, 146, 166, 166, 170, 170, 179, 179, 197, 197, 208, 208, 224, 224, 257, 257, 258, 258, 280, 280, 298, 298, 305, 305, 318, 318, 326, 326, 339, 339, 340, 340, 378, 378, 462, 462, 469, 469, 479, 479, 601, 601, 614, 614, 760, 760, 775, 775, 877, 877, 893, 893, 923, 923, 945, 945, 999, 999, 1029, 1029, 1093, 1093, 1116, 1116, 3372, 3372, 3394, 3394, 3479, 3479, 3480, 3480, 3686, 3686, 3694, 3694]}}, "density_of_states": {"bin_width_cm-1": 200, "percent_of_modes": [26, 27, 8, 8, 11, 7, 0, 0, 0, 0, 0, 0, 0, 0, 0, 0, 4, 4, 4]}, "mean_frequency_cm-1": 850, "mean_frequency_by_element_cm-1": {"Sr": 131, "Cu": 204, "O": 364, "H": 1682}, "debye_temperature_of_the_mean_frequency_K": 1630, "widest_gap_cm-1": 2245, "branch_groups": [{"branches": 48, "range_cm-1": [0, 393], "kinetic_energy_percent": {"O": 62, "Sr": 25, "Cu": 10}}, {"branches": 6, "range_cm-1": [442, 502], "kinetic_energy_percent": {"O": 79, "Cu": 16}}, {"branches": 4, "range_cm-1": [589, 642], "kinetic_energy_percent": {"H": 92}}, {"branches": 4, "range_cm-1": [749, 775], "kinetic_energy_percent": {"H": 98}}, {"branches": 4, "range_cm-1": [871, 901], "kinetic_energy_percent": {"H": 96}}, {"branches": 4, "range_cm-1": [909, 970], "kinetic_energy_percent": {"H": 95}}, {"branches": 2, "range_cm-1": [987, 1004], "kinetic_energy_percent": {"H": 95}}, {"branches": 2, "range_cm-1": [1028, 1042], "kinetic_energy_percent": {"H": 96}}, {"branches": 4, "range_cm-1": [1078, 1125], "kinetic_energy_percent": {"H": 97}}, {"branches": 4, "range_cm-1": [3370, 3403], "kinetic_energy_percent": {"H": 94}}, {"branches": 4, "range_cm-1": [3477, 3527], "kinetic_energy_percent": {"H": 94}}, {"branches": 4, "range_cm-1": [3685, 3703], "kinetic_energy_percent": {"H": 94}}], "zero_point_energy_meV_per_atom": 158.0, "vibrational_free_energy_meV_per_atom": {"50 K": 158, "100 K": 156, "200 K": 148, "298 K": 134, "600 K": 63, "1000 K": -78}, "vibrational_entropy_J_per_K_mol_atoms": {"50 K": 1.2, "100 K": 4.4, "200 K": 11.0, "298 K": 16.4, "600 K": 28.5, "1000 K": 38.8}, "isochoric_heat_capacity_J_per_K_mol_atoms": {"50 K": 2.7, "100 K": 6.9, "200 K": 12.1, "298 K": 15.0, "600 K": 19.1, "1000 K": 21.1}, "isochoric_specific_heat_at_298_K_J_per_g_K": 0.661, "mean_on_site_force_constant_N_per_m": {"Sr": 116, "Cu": 232, "O": 337, "H": 262}, "rms_displacement_along_one_axis_at_298_K_Å": {"Sr": 0.092, "Cu": 0.09, "O": 0.106, "H": 0.154}, "rms_displacement_along_one_axis_at_0_K_Å": {"Sr": 0.042, "Cu": 0.043, "O": 0.066, "H": 0.132}, "rms_displacement_by_axis_at_298_K_Å": {"Sr": {"a": 0.096, "b": 0.086, "c": 0.094}, "Cu": {"a": 0.098, "b": 0.088, "c": 0.086}, "O": {"a": 0.113, "b": 0.103, "c": 0.102}, "H": {"a": 0.159, "b": 0.156, "c": 0.146}}}, "ground_state": {"method": "r²SCAN", "program": "dft", "energy_above_hull_meV_per_atom": 0, "magnetic_order": "antiferromagnetic", "kind_of_order_is_decided_in_this_method": false}, "notes_on_the_results": {"notes": ["The zone's boundary is listed only where a wave doubles the cell. The softest mode there has 56% of its kinetic energy on Sr, 25% on O and 17% on Cu, and moves the atoms mostly along a.", "The forces are those of its calculated antiferromagnetic order at 0 K.", "The remaining notes are on the crystal's structure and ground state.", "The magnetic order is undecided, since the lowest states are too close to rank with confidence.", "The gap depends on the order: in r²SCAN and on the same k-points, another state, with a net moment of 1.0 μB per formula unit, has a gap that is 0.14 eV narrower.", "Without a U, the gap in r²SCAN of a compound with moments on an open d shell can be several times too narrow."]}, "run_times": {"this_property": ["r²SCAN single point, 213 runs (spin-polarised): from 22 s (30 atoms, 96 k-points) to 95 s (60 atoms, 48 k-points) on 16 vCPUs (AMD EPYC), summing to 3.3 h.", "PBEsol+U single point, 2 runs (30 atoms, 36 k-points, spin-polarised): 14 to 19 s each on 4 vCPUs (Intel Xeon 6975P-C).", "PBEsol+U single point (30 atoms, 140 k-points, spin-polarised): 21 s on 16 vCPUs (Intel Xeon).", "PBEsol+U search for the lowest filling of the orbitals (30 atoms, 12 k-points, spin-polarised, light settings): 15 s on 4 vCPUs (Intel Xeon 6975P-C).", "PBEsol+U relaxation (30 atoms, 36 k-points, spin-polarised, 6 steps): 1.8 min on 4 vCPUs (AMD EPYC 7R43).", "PBEsol+U single point with band energies (30 atoms, 140 k-points, bands at 147 k-points, spin-polarised): 24 s on 16 vCPUs (AMD EPYC).", "PBEsol+U single point with band energies, 2 runs (30 atoms, 140 k-points, spin-polarised): 55 s (bands at 97 k-points) and 1.9 min (bands at 30 k-points) on 4 vCPUs (Intel Xeon).", "PBEsol+U DFPT permittivity and Born charges with their ground state (30 atoms, 60 k-points, further k-points of its own for the field's response, spin-polarised): 73 s on 16 vCPUs (AMD EPYC).", "phonopy, phonon spectrum and thermal properties from given force constants (30 atoms): 11 s on 4 vCPUs (AMD EPYC).", "phonopy, phonon density of states from given force constants (30 atoms): 5 s on 4 vCPUs (AMD EPYC).", "phonopy, phonon dispersion from given force constants (30 atoms): 2 s on 4 vCPUs (AMD EPYC).", "Together these used 54 vCPU-hours."]}}